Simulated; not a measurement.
{"formula": "ScMn0.722Ag0.278Ge", "space_group": "P-62m", "property": "random alloy", "of": {"alloy": "ScMn1-xAgxGe", "x": 0.278}, "method": {"name": "r²SCAN on a special quasirandom cell of 54 atoms, at 0 K and without the entropy of mixing", "program": "The DFT code, and icet 4.0 for the arrangement", "known_error": "We have no test on such alloys, and in our tests on eight alloys of two metals, the mixing energy missed the measured or fitted one by 17 meV per atom on average, and by 48 in Cu–Au."}, "notes": ["The cell's spins were started in the antiferromagnetic order that was found for ScMnGe. No other start was tried, so a lower state may exist, and a real alloy's spins may be disordered. The mixing energy is taken from each end member's own lowest state, which for ScAgGe has no moments.", "In our tests on metals, r²SCAN made strong magnets' moments 14% too large on average, and gave moments to many that have no magnetic order, which can also shift a mixing energy."], "structure": {"cell": {"a": 6.771, "c": 3.997}, "sites": [["Sc", "3f", 0.419, 0, 0], [{"Mn": 0.722, "Ag": 0.278}, "3g", 0.7546, 0, 0.5], ["Ge", "1a", 0, 0, 0], ["Ge", "2d", "1/3", "2/3", 0.5]], "relaxed_in": "r²SCAN", "starting_structure": "one between the relaxed ScMnGe and ScAgGe, both begun in the structure of ScMnGe, which is a calculated one from the Materials Project"}, "values": {"mixing_energy_meV_per_atom": 13.4, "interaction_parameter_eV_per_shared_site": 0.201, "formation_energy_eV_per_atom": -0.646, "net_spin_moment_μB_per_atom": null, "mean_sizes_of_spin_moments_in_atomic_spheres_μB": {"Sc": 0.11, "Mn": 3.58}, "density_g_per_cm3": 5.88, "volume_Å3_per_atom": 17.63, "volume_above_vegards_law_percent": 0.4}, "ground_state": {"method": "r²SCAN", "program": "dft", "energy_above_hull_meV_per_atom": 17}, "notes_on_the_results": {"notes": ["Among measured and predicted phases the hull is of ScMnGe (Pnma) and ScAgGe (P-62m), and lies 4 meV per atom below the end members in this structure, from which the mixing energy is taken.", "The mixing energy takes the end members on the cell's own k-points, and would be 13.5 meV per atom with them on their usual meshes. In our tests on small cells of metals, the k-points left errors of up to 4 meV per atom in the mixing energy.", "The cell's net moment of 0.07 μB per atom doesn't count as a value, since it depends on how this one arrangement shares the atoms between the two directions of spin.", "The structure is the supercell's average, in ScMnGe's symmetry, and the atoms lie up to 0.10 Å from its sites. A learned potential took the relaxation's first steps, and DFT finished it.", "The formation energy is relative to hcp Sc (ferromagnetic in r²SCAN, unlike the real metal; the moments lower that metal by about 40 meV per Sc atom), fcc Ag, antiferromagnetic δ-Mn (lower in r²SCAN than its usual form) and diamond Ge."]}, "run_times": {"this_property": ["r²SCAN single point, 7 runs (spin-polarised): from 19 s to 1.7 min (both of those: 18 atoms, 180 k-points, light settings) on 4 vCPUs, summing to 6.9 min.", "r²SCAN single point, 3 runs (18 atoms, 180 k-points, spin-polarised, light settings): 14 to 33 s each on 16 vCPUs, summing to 64 s.", "r²SCAN single point, 3 runs (18 atoms, spin-polarised): from 3 s to 5 s (both of those: 180 k-points, light settings) on one H100 GPU, summing to 12 s.", "r²SCAN relaxation, 2 runs (spin-polarised, 7 steps): 15 s (9 atoms, 360 k-points) and 2.9 min (18 atoms, 128 k-points) on 16 vCPUs.", "r²SCAN relaxation, 2 runs (spin-polarised, 6 steps): 76 s (9 atoms, 360 k-points) and 77 s (18 atoms, 112 k-points) on 4 vCPUs.", "r²SCAN single point with band energies (18 atoms, 270 k-points, bands at 212 k-points, spin-polarised): 99 s on 16 vCPUs (AMD EPYC).", "The learned potential PET-MAD, first guess at the structure, which DFT may not use (9 atoms): 12 s on 4 vCPUs (Intel Xeon).", "r²SCAN single point, 5 runs (9 atoms): from 8 s (360 k-points, light settings) to 16 s (96 k-points, spin-polarised) on 4 vCPUs (AMD EPYC), summing to 65 s.", "r²SCAN single point, 3 runs: from 21 s (9 atoms, 672 k-points) to 5.3 min (54 atoms, 112 k-points, spin-polarised) on 16 vCPUs (AMD EPYC), summing to 7.4 min.", "r²SCAN relaxation (9 atoms, 324 k-points, 5 steps): 25 s on 4 vCPUs (AMD EPYC).", "r²SCAN relaxation (54 atoms, 45 k-points, spin-polarised, 5 steps): 5.9 min on 16 vCPUs (AMD EPYC).", "r²SCAN single point with band energies, 2 runs (9 atoms, 360 k-points): 12 s (bands at 134 k-points) and 15 s (bands at 372 k-points) on 16 vCPUs (AMD EPYC).", "r²SCAN single point with band energies, 2 runs (9 atoms, 360 k-points): 9 s (bands at 14 k-points) and 9 s (bands at 8 k-points) on 4 vCPUs (AMD EPYC).", "The learned potential PET-OMat, relaxations of the shaken end members, with the choice of their supercell (54 atoms): 23 s on 4 vCPUs (Intel Xeon).", "icet and the learned potential PET-OMat, search for a special quasirandom structure, and its relaxation to start DFT from (54 atoms): 27 s on 4 vCPUs (Intel Xeon).", "Together these used 6.0 vCPU-hours and 12 s of an H100.", "Its runs, timed or not, include those on its pure end members."]}}